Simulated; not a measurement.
{"formula": "MnCoB2", "space_group": "Pmn2_1", "property": "Bader charges", "method": {"name": "r²SCAN, with Bader's analysis of the density", "program": "our DFT code", "known_error": "In our tests on over 100 crystals, our DFT code's and VASP's mean charges of an element differed by 0.01 e in the median, and by about 0.3 e at most, in perchlorates, where our DFT code's match a calculation with all the electrons."}, "notes": ["Sites are numbered by element in the order of the structure's list, and are given only where an element's atoms differ by 0.05 e or more.", "A Bader charge is not an oxidation state: in a salt it's usually smaller, and in an alloy it also counts how the atoms share the space.", "Our own script averages the atoms' charges, and gives any maximum of the density on a bond between two like atoms of a non-metal or metalloid to those atoms.", "Electrons between the atoms, as in an electride, count as an atom's unless the density has a maximum there.", "The remaining notes are on the crystal's structure and ground state.", "r²SCAN puts the magnetic metals Cr, Fe and Co too low in energy beside many of their compounds, so one that has been made can seem unstable, most of all where that element is among its competing phases.", "r²SCAN can give a metal moments that are too large, or that the real one lacks, and can choose the wrong order."], "caution": "The crystal's structure or ground state is in some doubt; see the notes after the results.", "structure": {"cell": {"a": 2.995, "b": 5.328, "c": 4.017}, "sites": [["Mn", "2a", 0, 0.0701, 0], ["Co", "2a", 0, 0.5767, 0.2573], ["B", "2a", 0, 0.2268, 0.4986], ["B", "2a", 0, 0.705, 0.7625]], "relaxed_in": "r²SCAN", "starting_structure": "a calculated one from the Open Quantum Materials Database"}, "values": {"mean_charges_e": {"Mn": 0.75, "Co": 0.22, "B": -0.48}, "charges_of_unlike_sites_e": {"B1": -0.52, "B2": -0.44}, "mean_basin_volumes_Å3": {"Mn": 8.6, "Co": 9.0, "B": 7.2}}, "ground_state": {"method": "r²SCAN", "program": "our DFT code", "energy_above_hull_meV_per_atom": 43, "magnetic_order": "antiferromagnetic", "kind_of_order_is_decided_in_this_method": false}, "notes_on_the_results": {"notes": ["The remaining notes are on the crystal's structure and ground state.", "The magnetic order is undecided, since the lowest states are too close to rank with confidence."]}, "run_times": {"this_property": ["Our DFT code, r²SCAN single point with Bader charges (16 atoms, 648 k-points, spin-polarised): 47 s on 16 vCPUs (AMD EPYC)."]}}